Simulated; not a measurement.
{"formula": "SbP3O9", "space_group": "Cc", "property": "electric field gradients and quadrupole couplings", "method": {"name": "r²SCAN", "program": "dft", "known_error": "In our tests on 74 crystals, 83 quadrupole couplings of various elements lay typically 10% from the measured ones, and within 25% four times in five, though small ones can be far off."}, "notes": ["The gradients are for atoms at rest. Vzz is the tensor's principal value of largest size. A coupling is the size of eQVzz/h, for the isotope's tabulated quadrupole moment Q (Stone, IAEA, INDC(NDS)-0833, 2021). A site's number counts its element's sites in the structure's order.", "Spin–orbit coupling is left out, which can move the gradients at and beside Sb. In our tests it moved some heavy elements' by next to nothing, and Bi's in Bi₂Se₃ by over half.", "The remaining notes are on the crystal's structure and ground state.", "The gap in r²SCAN is typically 20 to 30% too narrow, by our tests."], "caution": "The crystal's structure or ground state is in some doubt; see the notes after the results.", "structure": {"cell": {"a": 13.938, "b": 6.595, "c": 10.267, "beta": 124.76}, "sites": [["Sb", "4a", 0, 0.2667, 0], ["P", "4a", 0.17, 0.1424, 0.8796], ["P", "4a", 0.2449, 0.4263, 0.736], ["P", "4a", 0.3437, 0.0611, 0.6758], ["O", "4a", 0.0614, 0.2432, 0.8481], ["O", "4a", 0.1601, 0.0357, 0.2872], ["O", "4a", 0.1215, 0.5066, 0.1158], ["O", "4a", 0.2504, 0.3171, 0.8776], ["O", "4a", 0.2647, 0.2514, 0.6465], ["O", "4a", 0.248, 0.1035, 0.0682], ["O", "4a", 0.3408, 0.5755, 0.8029], ["O", "4a", 0.402, 0.0038, 0.3461], ["O", "4a", 0.42, 0.1045, 0.6219]], "relaxed_in": "r²SCAN", "starting_structure": "a calculated one from the Alexandria database"}, "values": {"sites": {"Sb": {"Vzz_1e21_V_per_m2": -21.3, "asymmetry": 0.12, "Vzz_axis": "at 26° to its shortest bond (to O)", "isotope": "121Sb", "quadrupole_coupling_size_MHz": 280, "highest_NQR_line_MHz": 83.8}, "P1": {"Vzz_1e21_V_per_m2": -8.11, "asymmetry": 0.41}, "P2": {"Vzz_1e21_V_per_m2": -6.19, "asymmetry": 0.8}, "P3": {"Vzz_1e21_V_per_m2": -5.31, "asymmetry": 0.61}, "O1": {"Vzz_1e21_V_per_m2": 10.0, "asymmetry": 0.4, "isotope": "17O", "quadrupole_coupling_size_MHz": 6.21, "highest_NQR_line_MHz": 1.81}, "O2": {"Vzz_1e21_V_per_m2": 7.54, "asymmetry": 0.28, "isotope": "17O", "quadrupole_coupling_size_MHz": 4.67, "highest_NQR_line_MHz": 1.38}, "O3": {"Vzz_1e21_V_per_m2": 11.3, "asymmetry": 0.16, "isotope": "17O", "quadrupole_coupling_size_MHz": 6.97, "highest_NQR_line_MHz": 2.08}, "O4": {"Vzz_1e21_V_per_m2": 13.4, "asymmetry": 0.45, "isotope": "17O", "quadrupole_coupling_size_MHz": 8.31, "highest_NQR_line_MHz": 2.4}, "O5": {"Vzz_1e21_V_per_m2": 14.6, "asymmetry": 0.3, "isotope": "17O", "quadrupole_coupling_size_MHz": 9.05, "highest_NQR_line_MHz": 2.67}, "O6": {"Vzz_1e21_V_per_m2": 13.6, "asymmetry": 0.36, "isotope": "17O", "quadrupole_coupling_size_MHz": 8.42, "highest_NQR_line_MHz": 2.47}, "O7": {"Vzz_1e21_V_per_m2": 9.82, "asymmetry": 0.1, "isotope": "17O", "quadrupole_coupling_size_MHz": 6.08, "highest_NQR_line_MHz": 1.82}, "O8": {"Vzz_1e21_V_per_m2": 12.3, "asymmetry": 0.34, "isotope": "17O", "quadrupole_coupling_size_MHz": 7.61, "highest_NQR_line_MHz": 2.23}, "O9": {"Vzz_1e21_V_per_m2": 10.5, "asymmetry": 0.02, "isotope": "17O", "quadrupole_coupling_size_MHz": 6.52, "highest_NQR_line_MHz": 1.96}}}, "ground_state": {"method": "r²SCAN", "program": "dft", "energy_above_hull_meV_per_atom": 0, "magnetic_order": "none"}, "notes_on_the_results": {"notes": ["Among the atoms of Sb, Vzz lies along 2 different directions.", "By Löwdin's projections, Sb's p orbital along the axis of Vzz holds 0.60 electrons, and the two across it 0.45 each on average. These counts move charge from anions to cations, so they compare only between sites with like neighbours, and to about 0.03 electron. In our tests an imbalance of under 0.2 electron followed the gradient poorly.", "The remaining notes are on the crystal's structure and ground state.", "The crystal's relaxation moved far from the starting structure."]}, "run_times": {"this_property": ["r²SCAN single point with electric field gradients (26 atoms, 108 k-points): 15 s on 16 vCPUs (AMD EPYC).", "r²SCAN single point (26 atoms, 108 k-points): 16 s on 16 vCPUs (AMD EPYC).", "Together these used 8.3 vCPU-minutes."]}}